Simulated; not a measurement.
{"formula": "YPdAsO", "space_group": "P4/nmm", "property": "plasma frequency and Fermi velocity", "method": {"name": "r²SCAN", "program": "The DFT code and BoltzTraP2 26.3.1", "known_error": "In our tests on 28 metals, its plasma frequencies missed the measured ones by 13% in the median and were mostly too high, most of all in the magnets Fe and FeSn, at 1.7 and 2.6 times the measured."}, "notes": ["BoltzTraP2 interpolated the bands from 369 irreducible k-points. The sums over the Fermi surface are at 300 K, without spin–orbit coupling. The plasma frequency is Drude's, unscreened. All electrons are taken to have one mean free path λ, which isn't calculated. Correlations that make electrons heavier are left out."], "values": {"plasma_frequency_eV": 4.03, "rms_fermi_velocity_1e5_m_per_s": 5.31, "resistivity_times_mean_free_path_1e-16_ohm_m2": 16.3, "lowest_plasma_frequency_eV": 0.63, "highest_plasma_frequency_eV": 4.92, "resistivity_times_mean_free_path_along_best_axis_1e-16_ohm_m2": 11.0, "resistivity_times_mean_free_path_along_worst_axis_1e-16_ohm_m2": 660}, "structure": {"origin_choice": 2, "cell": {"a": 4.081, "c": 8.064}, "sites": [["Y", "2c", 0.25, 0.25, 0.3733], ["Pd", "2a", 0.75, 0.25, 0], ["As", "2c", 0.25, 0.25, 0.8258], ["O", "2b", 0.75, 0.25, 0.5]], "relaxed_in": "r²SCAN", "starting_structure": "a calculated one from the Open Quantum Materials Database"}, "ground_state": {"method": "r²SCAN", "program": "dft", "energy_above_hull_meV_per_atom": 77, "magnetic_order": "none"}, "notes_on_the_results": {"notes": ["The plasma frequency is 4.92 eV in the ab plane and 0.63 along c, with a root mean square of 4.03. On their own k-mesh, these sums have 0.37 states per eV and atom at the Fermi level.", "The resistivity times λ is 11.0 × 10⁻¹⁶ Ω m² in the ab plane and 660 along c, with a harmonic mean of 16.3."]}, "run_times": {"this_property": ["r²SCAN single point with band energies, 2 runs (8 atoms, 384 k-points): 17 s (bands at 65 k-points) and 18 s (bands at 160 k-points) on 4 vCPUs (Intel Xeon).", "r²SCAN single point with band energies, 3 runs (8 atoms, 384 k-points): from 8 s (bands at 320 k-points) to 9 s (bands at 369 k-points) on 16 vCPUs (AMD EPYC), summing to 25 s.", "BoltzTraP2, band interpolation and Boltzmann transport, 3 runs (8 atoms, 4 bands): from 3 s (65 irreducible k-points) to 4 s (369 irreducible k-points) on 4 vCPUs (AMD EPYC), summing to 10 s.", "Together these used 9.7 vCPU-minutes."]}}